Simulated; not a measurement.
{"molecule": "MnCl(CO)2", "what": "The cross section and rate for the ionisation of dicarbonylchloromanganese by electrons, with its polarisability, in the gas", "formula": "C2ClMnO2", "ligands": {"CO": "carbonyl"}, "about": "Each species is calculated as one molecule in vacuum, in its lowest form found. Molecules are chosen to fill series, and some have never been made.", "series": ["The ions of MCl(CO)2, in the gas", "The ions of Mn(CO)2X, in the gas", "The ions of MnCl(CO)ₙ, in the gas"], "method": {"structure": "The lowest form found of the neutral, a quintet, from starts that the learned potential OrbMol-v2 proposed. It was relaxed in ωB97X-D3(BJ), in PySCF.", "cross_section": "The binary-encounter-Bethe (BEB) model of Kim and Rudd (Phys. Rev. A 50, 3954), a formula with no fitted constant, on the binding and kinetic energies of Hartree–Fock orbitals from PySCF 2.15.1. Those are in def2-TZVP. The level with the largest share (86%) of the orbital that ωB97X-D3(BJ)'s ion lacks is moved to ωB97M-V's vertical ionisation energy, as is any that lies above that, and the others keep Hartree–Fock's energies, which are often too deep. The rates depend strongly on those levels, so they're rougher than the peak. It's the total over all the ions that a collision gives, but leaves out excitation followed by autoionisation. Orbitals of like energies are listed together. Atoms beyond Ne have that basis uncontracted, and SBKJC core potentials, after Huo and Kim (Chem. Phys. Lett. 319, 576). Ionisation from those cores is left out.", "on_G₀W₀'s_levels": "The same sum, on ωB97X-D3(BJ)'s orbitals in that basis, with their binding energies from PySCF's G₀W₀ (density-fitted, by analytic continuation), and with no level moved. Each estimates a band of the photoelectron spectrum, without spin–orbit coupling, though beyond about 20 eV a real band often breaks up into satellites. Levels that DFT puts deeper than 40 eV only keep DFT's energies, and are marked so. A level's make-up is Löwdin's, in the free atoms' orbitals. Each spin has levels of its own, which only roughly stand for the ion's multiplets.", "dipole_and_polarisability": "ωB97M-V without its VV10 term, in PySCF, with all electrons in x2c-TZVPPall and diffuse functions. The polarisability is the electronic part alone, from the dipole in small static fields."}, "checks_against_measurements": ["On 1 measured peak cross section of a transition metal's compound, BEB on Hartree–Fock's levels is off by 0.30 Å² (2.0%), but that is too few to judge. BEB on G₀W₀'s levels is off by 9.7%.", "The rates, and the cross sections away from the peak, aren't checked.", "On 23 measured first photoelectron bands of transition metals' compounds (mostly closed shells), G₀W₀ is off by a mean of 0.25 eV (2.6%) and at most 0.7 eV, which passes the limit of 5% that was set beforehand. Their deeper levels aren't checked.", "On 16 measured polarisabilities (of hydrides, halides, three metallocenes and OsO4), ωB97M-V is off by a mean of 0.31 Å³ (3.6%), which passes the limit of 6% that was set beforehand, as do its trends. It had no case like this one, so this counts as unchecked."], "doubts": ["Some of these results are doubtful; see the notes after them."], "vertical_ionisation_energy_eV": {"ωB97M-V": 7.49, "PBE0-D3(BJ)": 7.66, "r²SCAN-D4": 7.82, "B2GP-PLYP-D3(BJ)": 7.21, "CCSD(T)": 7.23}, "Hartree–Fock_orbitals_[binding_eV,kinetic_eV,electrons]": [[6.7, 40.9, 1, "moved to the ionisation energy"], [11.3, 40.2, 1], [11.5, 28.1, 1], [11.6, 22.1, 2], [12.0, 38.8, 1], [12.7, 25.8, 1], [14.4, 95.1, 1], [16.4, 120.3, 1], [16.9, 123.0, 2], [17.2, 114.8, 1], [17.3, 51.0, 2], [17.7, 52.5, 2], [17.9, 95.2, 2], [18.0, 102.9, 1], [18.6, 47.3, 1], [18.8, 54.3, 2], [19.1, 80.9, 1], [19.5, 110.4, 1], [22.3, 70.3, 3], [22.8, 66.3, 1], [27.9, 15.5, 2], [41.6, 78.1, 4], [61.3, 91.7, 3], [75.3, 94.5, 3], [100.2, 50.2, 1], [111.8, 51.1, 1], [309.7, 436.1, 4], [562.6, 794.4, 4]], "BEB_cross_section_Å²": {"8 eV": 0.0558, "10 eV": 0.284, "12 eV": 0.593, "15 eV": 1.68, "20 eV": 3.55, "30 eV": 6.9, "50 eV": 10.0, "70 eV": 10.9, "100 eV": 11.0, "200 eV": 9.35, "500 eV": 5.85, "1000 eV": 3.65}, "its_peak": {"eV": 87, "Å²": 11.1}, "BEB_rate_coefficient_for_Maxwellian_electrons_m³_per_s": {"kT = 2 eV": {"value": 4e-16, "with_the_methods'_highest_and_lowest_ionisation_energies": [3.4e-16, 4.6e-16]}, "kT = 3 eV": {"value": 2.5e-15, "with_the_methods'_highest_and_lowest_ionisation_energies": [2.3e-15, 2.7e-15]}, "kT = 5 eV": {"value": 1.4e-14, "with_the_methods'_highest_and_lowest_ionisation_energies": [1.4e-14, 1.5e-14]}, "kT = 10 eV": {"value": 7.1e-14, "with_the_methods'_highest_and_lowest_ionisation_energies": [7e-14, 7.3e-14]}}, "on_G₀W₀'s_levels": {"G₀W₀_levels_[binding_eV,kinetic_eV,electrons,make-up]": [[7.1, 74.9, 1, "43% Mn 3d, 29% C 2p"], [9.1, 101.6, 1, "49% Cl 3p, 36% Mn 3d"], [9.7, 90.1, 1, "43% Mn 3d, 40% Cl 3p"], [10.2, 51.0, 1, "83% Cl 3p"], [10.7, 23.3, 2, "96% Cl 3p"], [11.3, 71.9, 1, "51% Cl 3p, 33% Mn 3d"], [11.3, 148.7, 1, "85% Mn 3d"], [11.5, 164.0, 1, "96% Mn 3d"], [11.6, 30.9, 1, "86% Cl 3p"], [11.9, 135.1, 1, "82% Mn 3d"], [12.2, 90.8, 1, "50% Mn 3d, 44% Cl 3p"], [15.4, 51.5, 1, "41% C 2s, 29% C 2p"], [15.7, 69.8, 1, "28% C 2s, 26% Mn 3d"], [16.3, 48.1, 1, "29% O 2p, 28% C 2p"], [16.6, 53.6, 3, "53% O 2p, 29% C 2p"], [16.9, 54.5, 6, "67% O 2p, 29% C 2p"], [19.8, 69.4, 4, "53% O 2p"], [23.2, 15.5, 2, "93% Cl 3s"], [35.8, 79.4, 4, "58% O 2s"], [55.6, 91.9, 3, "99% Mn 3p", "DFT's"], [61.3, 93.8, 3, "99% Mn 3p", "DFT's"], [88.5, 50.1, 1, "98% Mn 3s", "DFT's"], [93.7, 50.8, 1, "98% Mn 3s", "DFT's"], [283.6, 435.4, 4, "100% C 1s", "DFT's"], [526.3, 793.7, 4, "100% O 1s", "DFT's"]], "BEB_cross_section_Å²": {"8 eV": 0.0675, "10 eV": 0.27, "12 eV": 0.879, "15 eV": 2.22, "20 eV": 4.61, "30 eV": 8.56, "50 eV": 12.1, "70 eV": 13.1, "100 eV": 13.2, "200 eV": 11.2, "500 eV": 6.99, "1000 eV": 4.36}, "its_peak": {"eV": 86, "Å²": 13.3}, "BEB_rate_coefficient_for_Maxwellian_electrons_m³_per_s": {"kT = 2 eV": 5e-16, "kT = 3 eV": 3.2e-15, "kT = 5 eV": 1.8e-14, "kT = 10 eV": 8.9e-14}, "agreement": "Its first level, at 7.13 eV, is 5% below ωB97M-V's vertical ionisation energy. Its peak is 20% above that on Hartree–Fock's levels, and its rate at kT = 3 eV is 29% above theirs."}, "in_ωB97M-V": {"dipole_moment_D": 4.06, "mean_polarisability_Å³": 12.8}, "atoms_in_ωB97X-D3(BJ)_Å": "Mn 0.000 0.000 0.000; Cl -0.721 0.037 -2.079; C 1.570 0.928 0.891; O 2.445 1.446 1.392; C -0.687 -0.967 1.648; O -1.068 -1.505 2.571", "notes_on_the_results": {"doubts": ["In the reference determinant of B2GP-PLYP-D3(BJ), MnCl(CO)2 is a mixture of spins (⟨S²⟩ is 6.59, against 6.00 for a pure quintet), which makes B2GP-PLYP-D3(BJ) less sure."]}, "run_times": ["ωB97X-D3(BJ) relaxations of a neutral species, with its vibrations, and its single points in four functionals and with spin–orbit coupling, and its ions at that structure, its Hartree–Fock orbitals and its dipole in small fields, in PySCF (6 atoms): 2,918 s on 4 vCPUs (AMD EPYC).", "ωB97X-D3(BJ) single points of a neutral and its cation, with the neutral's Hartree–Fock orbitals and G0W0 levels, in PySCF (6 atoms): 134 s on 4 vCPUs (AMD EPYC)."]}